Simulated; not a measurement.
{"formula": "Ba2Sn3Ge", "space_group": "Pmm2", "property": "optical response and colour of a metal", "method": {"name": "r²SCAN", "program": "dft", "known_error": "In our tests on 21 metals, its reflectance near 633 nm missed the measured one by 4 percentage points in the median, but by 19 to 28 in copper, TiN and AuAl₂, and in an earlier test by 38 in VN."}, "notes": ["The spectrum is that of independent particles, without local fields or spin–orbit coupling. The free electrons' damping isn't calculated, but taken as 0.1 eV. The transitions between bands are smeared by 0.1 eV, and their lifetimes, which would smooth peaks and dips, are left out.", "A reflectance is a flat surface's at normal incidence, and the colour is that of its mirror reflection in daylight. They and ε are means over polarisations. The film is free-standing and has that mean ε, and the sunlight is AM1.5G. The sphere is far smaller than the wavelength, and a value for a range is a mean over photon energy. The dip is the lowest clear local minimum from 390 to 750 nm, and its place is only rough.", "The lowest plasmon is taken as the first energy at which ε₁ rises through zero with an ε₂ under 2, or under 5 if that zero is sharp. The strongest peak of energy loss can lie far higher. Over 8 eV ε₁ often grazes zero, so the plasmon can be many eV wide, and another zero could have counted. Its energy hasn't been tested against measurement."], "structure": {"cell": {"a": 4.647, "b": 4.975, "c": 8.953}, "sites": [["Ba", "1a", 0, 0, 0], ["Ba", "1c", 0.5, 0, 0.4809], ["Sn", "1b", 0, 0.5, 0.313], ["Sn", "1b", 0, 0.5, 0.6503], ["Sn", "1d", 0.5, 0.5, 0.8384], ["Ge", "1d", 0.5, 0.5, 0.1486]], "relaxed_in": "r²SCAN", "starting_structure": "a calculated one from the Alexandria database"}, "values": {"unscreened_plasma_energy_of_free_electrons_eV": 3.94, "least_unscreened_plasma_energy_over_polarisations_eV": 2.98, "polarisation_of_plasmon_and_onset": "along c", "lowest_plasmon_eV": 10.54, "interband_onset_eV": null, "reflectance_percent": {"450 nm": 44, "550 nm": 43, "633 nm": 41, "650 nm": 41}, "permittivity_at_633_nm": {"ε1": 1.8, "ε2": 13}, "dip_in_reflectance": {"wavelength_nm": 710, "reflectance_percent": 40}, "interband_ε2": {"0.5 eV": 28, "0.75 eV": 42, "1 eV": 25, "1.25 eV": 14, "1.5 eV": 12, "2 eV": 13, "3 eV": 10, "5 eV": 5.9}, "colour_CIELAB": {"L*": 71, "a*": -1, "b*": -1, "C*": 2}, "sunlight_absorbed_by_an_opaque_piece_percent": 49, "daylight_through_a_10_nm_film_percent": 33, "width_of_hyperbolic_range_eV": 0.0, "absorption_of_a_small_sphere_in_water_um2_per_um3": {"400 to 700 nm": 15, "700 to 1350 nm": 10}, "mean_interband_ε2_from_800_to_2500_nm": 25}, "ground_state": {"method": "r²SCAN", "program": "dft", "energy_above_hull_meV_per_atom": 103, "magnetic_order": "none"}, "notes_on_the_results": {"notes": ["The free electrons' plasma energy is 3.94 eV (4.2 along a, 3.0 along b and 4.4 along c). The plasmon is given for light polarised along c, where the crystal conducts best. With the transitions between bands, the lowest plasmon lies at 10.54 eV, where that polarisation's ε₁ rises through zero and ε₂, with the free electrons' part, is 0.29.", "Up to 8 eV, the mean ε₂ of the transitions between bands has a local peak of 42 at 0.7 eV. For light polarised along c, the ε₂ of the transitions between bands is already over 1 at 0.3 eV, the lowest energy that is looked at, so no onset is given. A clear window, in which it stays under 1 just above the plasmon, is looked for only where the plasmon lies under 5 eV.", "At 633 nm, by axis, ε is 4.7 + 17i along a, 3.9 + 4.0i along b and −3.2 + 17i along c. Depending on the polarisation, it reflects 47% along a, 21% along b and 55% along c, a contrast of 35 points by the unrounded values.", "Between 0.5 and 5 eV, a small sphere of it in water absorbs with its most prominent peak at 1.41 eV, where its cross-section for each volume is 14 μm² per μm³ and ε is −1.7 + 4.6i for the polarisation that absorbs most. By 5 eV that cross-section has risen further, to 90. The sphere's plasmon needs ε₁ near −3.5 and a small ε₂.", "From 1.28 eV to 5.39 eV, ε₁ is negative for one polarisation and positive for another. But to count as hyperbolic it has to be larger in size than ε₂ in both, and no such range is 0.05 eV wide. Within that stretch it comes nearest at 4.03 eV, where ε is −3.8 + 8.4i along a, 5.0 + 7.3i along b and −4.7 + 6.9i along c."]}, "run_times": {"this_property": ["r²SCAN single point with independent-particle optics (6 atoms, 294 k-points, 147-point k-mesh for the optics, 106 bands, k·p interpolation between the k-points): 86 s on 4 vCPUs (AMD EPYC)."]}}